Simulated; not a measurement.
{"formula": "Ni3In", "space_group": "Pm-3m", "property": "magnetic moments under pressure", "method": {"name": "r²SCAN, from cells of slightly less and more volume with the shape and atoms relaxed, at 0 K", "program": "dft", "known_error": "In our tests of r²SCAN on three strongly magnetic metals, the net moment's fall with pressure was within 12% of the measured one in two of them, but three times too small in YFe₂, and in 29 crystals whose d ln m/d ln V was 1 or more, another meta-GGA found no magnetic order in half, and typically differed by a factor of two in the rest."}, "notes": ["The remaining notes are on the crystal's structure and ground state.", "A real form can lie above another if it is made at high pressure or temperature. DFT can also misrank two forms, as r²SCAN puts rutile above anatase, and hcp Co above bcc.", "r²SCAN can give a metal moments that are too large, or that the real one lacks, and can choose the wrong order."], "caution": "The crystal's structure or ground state is in some doubt; see the notes after the results.", "values": {"log_moment_slope_with_log_volume": 1.24, "hydrostatic_bulk_modulus_GPa": 173}, "structure": {"cell": {"a": 3.699}, "sites": [["Ni", "3c", 0, 0.5, 0.5], ["In", "1a", 0, 0, 0]], "relaxed_in": "r²SCAN", "starting_structure": "a calculated one from the Materials Project"}, "ground_state": {"method": "r²SCAN", "program": "dft", "energy_above_hull_meV_per_atom": 71, "magnetic_order": "ferromagnetic"}, "notes_on_the_results": {"notes": ["With 2% less and more volume (steps of 0.02 in ln V), and the shape and atoms relaxed, in the same magnetic order, the pressure changes by +3.63 and −3.29 GPa, which is a bulk modulus of 173 GPa.", "The integral of the spin density's size, which is 0.34 μB per atom, changes by −2.42% when squeezed and by +2.53% when stretched, so d ln m/d ln V is 1.24. The net moment changes by −0.014 and +0.015 μB per formula unit.", "The remaining notes are on the crystal's structure and ground state.", "Another structure of this formula, one from the Materials Project in space group P6_3/mmc, lies 20 meV per atom below the crystal."]}, "run_times": {"this_property": ["r²SCAN relaxation in a fixed cell, 3 runs (4 atoms, 4,394 k-points, spin-polarised, 1 step): 10 to 28 s each on 16 vCPUs, summing to 52 s."]}}